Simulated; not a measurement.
{"formula": "Tl2Mn2Br7", "space_group": "P-1", "property": "altermagnetism and spin splitting", "method": {"name": "r²SCAN+U+rVV10 (U = 1.7 eV on Mn)", "program": "dft", "known_error": "Its classing of a given order agreed with a second analysis for all 137 antiferromagnets in our tests, so it is as sure as the calculated order and structure."}, "notes": ["The values leave out spin–orbit coupling.", "The remaining notes are on the crystal's structure and ground state.", "In our tests on five chlorides and bromides, the gap in r²SCAN with a U was up to 1.5 eV too narrow.", "r²SCAN+U+rVV10 can choose the wrong magnetic order, or give one to a crystal that really has none."], "caution": "The crystal's structure or ground state is in some doubt; see the notes after the results.", "values": {"is_altermagnet": false, "largest_spin_moment_within_a_sphere_μB": 4.43}, "structure": {"cell": {"a": 5.54, "b": 9.053, "c": 13.543, "alpha": 97.43, "beta": 90.18, "gamma": 90.08}, "sites": [["Tl", "2i", 0.2448, 0.0117, 0.1647], ["Tl", "2i", 0.2498, 0.4158, 0.6654], ["Mn", "2i", 0.2499, 0.4342, 0.0899], ["Mn", "2i", 0.2524, 0.8845, 0.5609], ["Br", "2i", 0.2492, 0.0944, 0.4504], ["Br", "2i", 0.2491, 0.1631, 0.9918], ["Br", "2i", 0.2499, 0.5568, 0.9211], ["Br", "2i", 0.2504, 0.6263, 0.4809], ["Br", "2i", 0.2506, 0.3389, 0.26], ["Br", "2i", 0.2514, 0.7014, 0.1964], ["Br", "2i", 0.2518, 0.9791, 0.7435]], "relaxed_in": "r²SCAN+U+rVV10 (U = 1.7 eV on Mn)", "starting_structure": "a calculated one from the Alexandria database"}, "ground_state": {"method": "r²SCAN+U+rVV10", "program": "dft", "energy_above_hull_meV_per_atom": 86, "magnetic_order": "antiferromagnetic"}, "notes_on_the_results": {"notes": ["In the calculated order, spins are parallel out to 3.94 Å, and opposed in half of the Mn1–Mn1 pairs at 3.97 Å and in all of the Mn2–Mn2 pairs at 3.97 Å. An element's sites are numbered as they come in the structure. The real crystal's pattern can be another.", "It isn't an altermagnet, since a translation takes one spin's atoms to the other's, which makes the two spins' bands the same at every k-point. None of the orders that were searched is one.", "The remaining notes are on the crystal's structure and ground state.", "The crystal's relaxation began in space group C2/m with 11 atoms in the primitive cell, and didn't keep that symmetry.", "Against the structure on which the magnetic orders were first compared, the lowest one's relaxation shifts atoms by up to 3.99 Å.", "The ground state's band edges weren't searched for again with spin–orbit coupling, so its gap with that may be too wide."]}}